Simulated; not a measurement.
{"formula": "SnS", "space_group": "Pnma", "property": "sound speeds, the Debye temperature, and rough estimates of the thermal conductivity", "method": {"name": "Christoffel's equation for sound, starting from the crystal as relaxed in PBE+D3", "program": "dft", "run_in": "PBE+D3", "by_quantity": ["Debye temperature, longitudinal speed of sound, transverse speed of sound: PBE+D3, from the elastic constants"], "in_general": "The elastic constants, from strained cells in the ground state's own method, give the speeds and the Debye temperature. Cahill's model gives the conductivity of a glass, and Slack's formula a rough one for the crystal, with no scattering calculated and the anharmonicity guessed from Poisson's ratio. In our test on 51 measured crystals, with r²SCAN's elastic constants, Slack's was typically off by a factor of 2.6, either way. The ground state's own program gives the stresses. Our own scripts fit the elastic constants to them, and apply the published formulas."}, "structure": {"cell": {"a": 11.148, "b": 3.999, "c": 4.264}, "sites": [["Sn", "4c", 0.1183, 0.25, 0.1127], ["S", "4c", 0.353, 0.25, 0.0252]], "relaxed_in": "PBE+D3", "starting_structure": "a measured one from the Crystallography Open Database"}, "values": {"longitudinal_sound_speed_of_a_polycrystal_in_km/s": 3.62, "shear_sound_speed_of_a_polycrystal_in_km/s": 2.14, "Debye_mean_of_the_sound_speeds_in_km/s": 2.33, "highest_sound_speed_in_any_direction_in_km/s": 4.31, "lowest_sound_speed_in_any_direction_in_km/s": 1.49, "acoustic_impedance_of_a_polycrystal_in_MRayl": 19.1, "Debye_temperature_from_the_elastic_constants_in_K": 241, "least_lattice_thermal_conductivity_at_300_K_by_Cahill's_model_in_W/(m_K)": 0.51, "lattice_thermal_conductivity_at_300_K_by_Slack's_formula_in_W/(m_K)": 4.0}, "notes_on_the_results": {"notes": ["Sound, from the elastic constants by the DFT code's PBE+D3: in a polycrystal 3.62 km/s lengthwise and 2.14 in shear, from a bulk modulus of 37.2 GPa, a shear modulus of 24.1 GPa and a density of 5.27 g/cm³. Its acoustic impedance is 19.1 MRayl.", "The three waves' speeds in km/s are 3.62, 2.21 and 2.18 along a; 4.04, 2.88 and 2.21 along b; 2.88, 2.85 and 2.18 along c. Over all directions they range from 1.49 to 4.31.", "Debye temperature: 241 K, from a mean speed of 2.33 km/s, which is over the single crystal's directions and weights the slowest waves most.", "Cahill's model gives 0.51 W/(m K) at 300 K for the conductivity that its lattice would have as a glass, which is roughly the least that it could have.", "Slack's formula gives 4 W/(m K) at 300 K, for 8 atoms in the primitive cell and a Grüneisen parameter of 1.42, which is only guessed from Poisson's ratio, 0.23. No scattering of phonons was calculated."]}, "run_times": {"this_calculation": ["PBE+D3 relaxation in a fixed cell for the elastic constants, 6 runs (8 atoms, 288 k-points): from 10 s (5 steps) to 31 s (6 steps) on 16 vCPUs (AMD EPYC), summing to 1.9 min.", "PBE+D3 relaxation in a fixed cell for the elastic constants (8 atoms, 288 k-points, 1 step): 10 s on 4 vCPUs (Intel Xeon).", "Together these used 32 vCPU-minutes."]}}